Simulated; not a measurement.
{"formula": "Ba3Sn2S7", "space_group": "P2_1/c", "property": "phonon spectrum", "method": {"name": "harmonic phonons by finite displacements in r²SCAN+rVV10", "program": "The DFT code for the forces and phonopy 4.13 for the interpolation, with our own scripts for the force constants and sums", "known_error": "In our tests of r²SCAN on insulators without moments, the highest optical frequency at Γ, without any longitudinal shift, was typically 1.3% from the measured one (91 crystals) and the entropy at 298 K 1.2% (62), with nine in ten within about 6 and 4%, but one soft polar mode was 30% too low."}, "notes": ["The force constants are from frozen waves at 8 distinct wavevectors, on a superlattice that is at least 13 Å across.", "The LO–TO splitting is from Born charges and ε∞ found by perturbation theory with r²SCAN.", "The optical frequencies at Γ are without the shift of the longitudinal modes.", "The sums over the modes are given whether or not the crystal survives to each temperature, and leave out anharmonicity and thermal expansion.", "An instability between the calculated wavevectors could be missed, as could a weak one to a uniform strain.", "The Debye temperature is that of a Debye spectrum with the same mean frequency, and can lie far from the usual one, which rests on the sound waves.", "The dispersion's lines are in the reciprocal axes of the conventional cell, and run from Γ up to the wave that doubles the primitive cell. A point with * is interpolated, which is least sure for the lowest branches, and can make a real mode imaginary. At ζ = 0 the longitudinal modes have their shift for that direction. Only the lowest and the highest modes are listed, and … stands for the rest.", "Wavevectors q are in the reciprocal axes of the conventional cell.", "The values leave out spin–orbit coupling.", "The remaining notes are on the crystal's structure and ground state.", "The gap in r²SCAN+rVV10 is typically 20 to 30% too narrow, by our tests."], "structure": {"cell": {"a": 11.081, "b": 6.77, "c": 18.745, "beta": 100.89}, "sites": [["Ba", "4e", 0.0115, 0.2204, 0.1079], ["Ba", "4e", 0.2416, 0.2227, 0.8342], ["Ba", "4e", 0.4411, 0.2289, 0.6103], ["Sn", "4e", 0.2247, 0.7018, 0.1957], ["Sn", "4e", 0.2945, 0.7021, 0.5032], ["S", "4e", 0.0453, 0.5623, 0.23], ["S", "4e", 0.1733, 0.5802, 0.0667], ["S", "4e", 0.1813, 0.1003, 0.989], ["S", "4e", 0.2524, 0.047, 0.1924], ["S", "4e", 0.2674, 0.6805, 0.8816], ["S", "4e", 0.4059, 0.5297, 0.2467], ["S", "4e", 0.5, 0.7256, 0.5614]], "relaxed_in": "r²SCAN+rVV10", "starting_structure": "a measured one from the Crystallography Open Database"}, "values": {"has_imaginary_modes": false, "highest_frequency_cm-1": 416, "optical_frequencies_at_gamma_cm-1": [24, 30, 38, 40, 43, 45, 46, 48, 49, 51, 52, 53, 54, 56, 57, 59, 59, 60, 60, 62, 62, 64, 64, 65, 67, 69, 69, 70, 70, 71, 72, 72, 72, 76, 76, 77, 79, 80, 80, 81, 85, 86, 90, 90, 94, 96, 97, 100, 102, 102, 102, 104, 104, 106, 109, 109, 109, 115, 116, 116, 118, 122, 124, 126, 129, 129, 130, 132, 137, 140, 141, 146, 147, 149, 149, 149, 153, 154, 155, 157, 159, 169, 169, 174, 174, 174, 177, 180, 182, 183, 185, 185, 185, 189, 190, 191, 192, 193, 197, 198, 206, 206, 207, 210, 212, 217, 219, 222, 238, 277, 281, 286, 287, 325, 325, 327, 331, 341, 344, 345, 347, 348, 349, 350, 351, 362, 362, 364, 364, 366, 367, 370, 370, 371, 372, 373, 374, 396, 397, 403, 406], "highest_longitudinal_frequency_at_gamma_cm-1": 416, "frequencies_at_zone_boundary_cm-1": {"q = (0, 0, 1/2)": [16, 16, 19, 19, 34, 34, 39, 39, 44, 44, 49, 49, 50, 50, 54, 54, 56, 56, 59, 59, 61, 61, 62, 62, 63, 63, 66, 66, 67, 67, 70, 70, 72, 72, 74, 74, 75, 75, 77, 77, 83, 83, 85, 85, 88, 88, 93, 93, 97, 97, 98, 98, 102, 102, 104, 104, 106, 106, 111, 111, 115, 115, 118, 118, 122, 122, 127, 127, 130, 130, 135, 135, 141, 141, 146, 146, 149, 149, 152, 152, 156, 156, 158, 158, 169, 169, 174, 174, 176, 176, 181, 181, 185, 185, 187, 187, 190, 190, 192, 192, 198, 198, 202, 202, 209, 209, 214, 214, 219, 219, 237, 237, 283, 283, 288, 288, 326, 326, 330, 330, 343, 343, 346, 346, 350, 350, 350, 350, 362, 362, 365, 365, 368, 368, 370, 370, 372, 372, 374, 374, 396, 396, 407, 407], "q = (1/2, 0, 0)": [25, 25, 28, 29, 33, 38, 39, 42, 44, 45, 46, 51, 52, 52, 53, 54, 55, 56, 58, 59, 59, 61, 62, 63, 66, 66, 67, 68, 70, 70, 70, 71, 71, 72, 72, 73, 74, 75, 77, 79, 80, 82, 83, 84, 86, 87, 89, 94, 94, 94, 96, 102, 102, 103, 103, 105, 105, 107, 108, 110, 113, 114, 116, 120, 122, 123, 127, 127, 130, 133, 133, 138, 141, 141, 145, 147, 148, 149, 151, 152, 154, 155, 156, 158, 170, 170, 174, 175, 177, 178, 180, 181, 181, 183, 184, 185, 189, 190, 193, 196, 198, 198, 200, 202, 209, 210, 214, 216, 221, 221, 228, 229, 278, 281, 282, 286, 323, 327, 330, 335, 342, 345, 346, 346, 349, 350, 351, 351, 360, 363, 364, 366, 370, 370, 370, 371, 371, 373, 373, 374, 395, 397, 407, 415], "q = (1/2, 0, 1/2)": [31, 31, 33, 33, 34, 34, 36, 36, 41, 41, 48, 48, 50, 50, 56, 56, 56, 56, 59, 59, 60, 60, 63, 63, 66, 66, 67, 67, 68, 68, 69, 69, 72, 72, 73, 73, 76, 76, 78, 78, 81, 81, 84, 84, 90, 90, 90, 90, 95, 95, 97, 97, 103, 103, 104, 104, 105, 105, 108, 108, 114, 114, 120, 120, 122, 122, 127, 127, 131, 131, 136, 136, 141, 141, 146, 146, 149, 149, 153, 153, 154, 154, 157, 157, 171, 171, 174, 174, 177, 177, 180, 180, 182, 182, 185, 185, 190, 190, 195, 195, 197, 197, 201, 201, 210, 210, 216, 216, 224, 224, 225, 225, 280, 280, 284, 284, 324, 324, 333, 333, 343, 343, 345, 345, 349, 349, 351, 351, 362, 362, 365, 365, 370, 370, 371, 371, 371, 371, 374, 374, 396, 396, 410, 410], "q = (1/2, 1/2, 0)": [35, 35, 39, 39, 39, 39, 46, 46, 47, 47, 50, 50, 51, 51, 54, 54, 55, 55, 59, 59, 60, 60, 60, 60, 62, 62, 64, 64, 66, 66, 70, 70, 73, 73, 75, 75, 79, 79, 81, 81, 82, 82, 86, 86, 89, 89, 92, 92, 96, 96, 97, 97, 100, 100, 106, 106, 106, 106, 111, 111, 116, 116, 118, 118, 123, 123, 126, 126, 131, 131, 134, 134, 142, 142, 147, 147, 150, 150, 152, 152, 153, 153, 158, 158, 172, 172, 174, 174, 176, 176, 178, 178, 185, 185, 188, 188, 192, 192, 194, 194, 198, 198, 203, 203, 208, 208, 210, 210, 216, 216, 218, 218, 276, 276, 280, 280, 328, 328, 329, 329, 345, 345, 347, 347, 351, 351, 351, 351, 361, 361, 364, 364, 367, 367, 369, 369, 379, 379, 379, 379, 397, 397, 401, 401], "q = (0, 1/2, 0)": [35, 35, 39, 39, 42, 42, 43, 43, 46, 46, 48, 48, 51, 51, 53, 53, 56, 56, 58, 58, 60, 60, 60, 60, 62, 62, 65, 65, 69, 69, 71, 71, 72, 72, 75, 75, 77, 77, 78, 78, 79, 79, 83, 83, 91, 91, 93, 93, 96, 96, 97, 97, 100, 100, 105, 105, 107, 107, 112, 112, 118, 118, 120, 120, 124, 124, 126, 126, 130, 130, 136, 136, 142, 142, 148, 148, 149, 149, 151, 151, 152, 152, 158, 158, 171, 171, 174, 174, 178, 178, 180, 180, 185, 185, 188, 188, 192, 192, 194, 194, 199, 199, 202, 202, 207, 207, 208, 208, 214, 214, 218, 218, 276, 276, 280, 280, 327, 327, 330, 330, 345, 345, 347, 347, 351, 351, 351, 351, 363, 363, 363, 363, 367, 367, 369, 369, 378, 378, 381, 381, 397, 397, 399, 399], "q = (1/2, 1/2, 1/2)": [36, 36, 38, 38, 41, 41, 44, 44, 47, 47, 50, 50, 51, 51, 54, 54, 55, 55, 59, 59, 60, 60, 61, 61, 63, 63, 64, 64, 67, 67, 69, 69, 74, 74, 74, 74, 79, 79, 80, 80, 83, 83, 85, 85, 89, 89, 92, 92, 96, 96, 96, 96, 103, 103, 103, 103, 108, 108, 111, 111, 117, 117, 117, 117, 125, 125, 126, 126, 130, 130, 134, 134, 143, 143, 146, 146, 150, 150, 151, 151, 156, 156, 156, 156, 173, 173, 173, 173, 176, 176, 178, 178, 186, 186, 187, 187, 192, 192, 193, 193, 199, 199, 202, 202, 208, 208, 209, 209, 216, 216, 218, 218, 276, 276, 279, 279, 328, 328, 329, 329, 345, 345, 347, 347, 351, 351, 351, 351, 361, 361, 364, 364, 368, 368, 368, 368, 378, 378, 379, 379, 397, 397, 400, 400], "q = (0, 1/2, 1/2)": [38, 38, 38, 38, 40, 40, 43, 43, 44, 44, 49, 49, 51, 51, 53, 53, 55, 55, 58, 58, 61, 61, 61, 61, 63, 63, 65, 65, 69, 69, 71, 71, 73, 73, 73, 73, 78, 78, 78, 78, 81, 81, 81, 81, 91, 91, 92, 92, 95, 95, 97, 97, 97, 97, 106, 106, 109, 109, 111, 111, 118, 118, 121, 121, 125, 125, 126, 126, 129, 129, 136, 136, 142, 142, 147, 147, 150, 150, 150, 150, 154, 154, 157, 157, 171, 171, 174, 174, 178, 178, 179, 179, 188, 188, 188, 188, 192, 192, 195, 195, 199, 199, 202, 202, 206, 206, 208, 208, 214, 214, 219, 219, 277, 277, 279, 279, 327, 327, 330, 330, 346, 346, 346, 346, 351, 351, 351, 351, 363, 363, 363, 363, 368, 368, 368, 368, 379, 379, 380, 380, 397, 397, 399, 399]}, "dispersion_cm-1": {"(ζ, 0, 0)": {"ζ = 0": [0, 0, 0, 24, 30, 38, 40, 43, 45, 46, 48, 49, 51, 51, 54, 54, 56, "…", 374, 396, 397, 406, 415], "ζ = 1/4*": [13, 15, 27, 28, 33, 37, 39, 40, 44, 46, 48, 49, 50, 52, 53, "…", 374, 395, 397, 406, 415], "ζ = 1/2": [25, 25, 27, 29, 33, 39, 39, 42, 44, 45, 46, 51, 52, 53, 53, "…", 374, 395, 397, 407, 415]}, "(0, ζ, 0)": {"ζ = 0": [0, 0, 0, 25, 30, 38, 40, 43, 45, 46, 49, 49, 51, 53, 54, 54, 56, "…", 387, 396, 397, 403, 407], "ζ = 1/4*": [23, 24, 33, 35, 35, 39, 42, 44, 46, 47, 48, 49, 51, 52, 53, "…", 385, 396, 397, 401, 403], "ζ = 1/2": [35, 35, 39, 39, 41, 41, 43, 43, 46, 46, 48, 48, 51, 51, 53, 53, 56, 56, 58, 58, 60, 60, 61, 61, 62, 62, 65, 65, 69, 69, "…", 369, 369, 378, 378, 381, 381, 397, 397, 399, 399]}, "(0, 0, ζ)": {"ζ = 0": [0, 0, 0, 24, 30, 38, 40, 43, 45, 46, 48, 49, 51, 51, 53, 54, 56, "…", 374, 396, 397, 406, 408], "ζ = 1/4*": [8, 10, 17, 22, 26, 39, 40, 41, 45, 47, 48, 49, 50, 51, 53, "…", 374, 396, 397, 406, 408], "ζ = 1/2": [16, 16, 19, 19, 34, 34, 39, 39, 44, 44, 49, 49, 50, 50, 54, 54, 56, 56, 59, 59, 61, 61, 62, 62, 63, 63, 66, 66, 67, 67, "…", 370, 370, 372, 372, 374, 374, 396, 396, 407, 407]}}, "density_of_states": {"bin_width_cm-1": 25, "percent_of_modes": [1, 8, 17, 11, 9, 8, 7, 10, 7, 0, 0, 3, 0, 6, 8, 3, 1]}, "mean_frequency_cm-1": 168, "mean_frequency_by_element_cm-1": {"Ba": 80, "Sn": 148, "S": 212}, "debye_temperature_of_the_mean_frequency_K": 323, "widest_gap_cm-1": 38, "branch_groups": [{"branches": 84, "range_cm-1": [0, 159], "kinetic_energy_percent": {"Ba": 41, "S": 38, "Sn": 21}}, {"branches": 28, "range_cm-1": [169, 238], "kinetic_energy_percent": {"S": 90}}, {"branches": 4, "range_cm-1": [276, 288], "kinetic_energy_percent": {"S": 85, "Sn": 14}}, {"branches": 4, "range_cm-1": [323, 335], "kinetic_energy_percent": {"S": 88, "Sn": 12}}, {"branches": 8, "range_cm-1": [341, 353], "kinetic_energy_percent": {"S": 89, "Sn": 11}}, {"branches": 12, "range_cm-1": [360, 387], "kinetic_energy_percent": {"S": 81, "Sn": 19}}, {"branches": 4, "range_cm-1": [395, 416], "kinetic_energy_percent": {"S": 79, "Sn": 21}}], "zero_point_energy_meV_per_atom": 31.3, "vibrational_free_energy_meV_per_atom": {"50 K": 30, "100 K": 25, "200 K": 2, "298 K": -31, "600 K": -175, "1000 K": -426}, "vibrational_entropy_J_per_K_mol_atoms": {"50 K": 6.0, "100 K": 14.8, "200 K": 27.9, "298 K": 36.9, "600 K": 53.6, "1000 K": 66.2}, "isochoric_heat_capacity_J_per_K_mol_atoms": {"50 K": 9.3, "100 K": 16.1, "200 K": 21.5, "298 K": 23.2, "600 K": 24.5, "1000 K": 24.8}, "isochoric_specific_heat_at_298_K_J_per_g_K": 0.318, "mean_on_site_force_constant_N_per_m": {"Ba": 64, "Sn": 246, "S": 106}, "rms_displacement_along_one_axis_at_298_K_Å": {"Ba": 0.123, "Sn": 0.11, "S": 0.133}, "rms_displacement_along_one_axis_at_0_K_Å": {"Ba": 0.043, "Sn": 0.04, "S": 0.06}, "rms_displacement_by_axis_at_298_K_Å": {"Ba": {"a": 0.118, "b": 0.131, "c": 0.12}, "Sn": {"a": 0.108, "b": 0.109, "c": 0.112}, "S": {"a": 0.13, "b": 0.143, "c": 0.125}}}, "ground_state": {"method": "r²SCAN+rVV10", "program": "dft", "energy_above_hull_meV_per_atom": 9, "magnetic_order": "none"}, "notes_on_the_results": {"notes": ["The zone's boundary is listed only where a wave doubles the cell. The softest mode there has 52% of its kinetic energy on Ba, 24% on Sn and 24% on S, and moves the atoms mostly along a."]}, "run_times": {"this_property": ["r²SCAN+rVV10 single point, 330 runs: from 27 s (48 atoms, 32 k-points) to 7.2 min (96 atoms, 16 k-points) on 16 vCPUs, summing to 14 h.", "r²SCAN DFPT permittivity and Born charges with their ground state (48 atoms, 12 k-points, further k-points of its own for the field's response): 74 s on 16 vCPUs (Intel Xeon).", "phonopy, phonon spectrum and thermal properties from given force constants (48 atoms): 29 s on 4 vCPUs (Intel Xeon).", "phonopy, phonon density of states from given force constants (48 atoms): 3 s on 4 vCPUs (Intel Xeon).", "phonopy, phonon dispersion from given force constants (48 atoms): 3 s on 4 vCPUs (Intel Xeon).", "Together these used 220 vCPU-hours."]}}